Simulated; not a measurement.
{"fragment": "Al(Me-amd)(C2H5)", "formula": "AlC6H14N2", "abbreviations": {"Me-amd": "N,N'-dimethylacetamidinate, C4H9N2"}, "face": "Al₃Sc(111)", "about": "Part of a network of reactions for the thermal atomic layer deposition of Al3Sc on itself. The slab was cut from the crystal at rev-vdW-DF2's lattice (a = 4.094 Å), and is 7.3 Å thick, with its lowest 50% of atoms held and Al and Sc outermost. In rev-vdW-DF2 it had the lowest surface energy of 9 endings of 5 low-index faces that aren't polar, each in its smallest cell, at chemical potentials midway between those of the film's equilibria with its two neighbouring solids. In rev-vdW-DF2's tests of this slab with Cl, CO and an adatom, a finer k-mesh than the energies' moved an energy of adsorption by up to 0.03 eV (2.3%), a wider cell (where the site was the same) by 0.04 eV (2.8%), and more held layers by 0.11 eV (7.6%), where the percentages are of those energies' mean size.", "method": "Plane-wave PAW DFT. rev-vdW-DF2 made the structures and vibrations, from starts that learned potentials proposed, and r²SCAN+rVV10, optB88-vdW and RPBE are single points on those structures. optB88-vdW is close kin to rev-vdW-DF2, so their agreement shows little, and RPBE has no dispersion, so it binds large fragments too weakly. A star marks what is adsorbed. Each fragment is alone in its cell on a clean face, where a film that grows is crowded and rough. Energies are electronic, with no zero-point energy unless they say so. The slab is Al48Sc16, with its lowest 32 atoms held, in a cell of 1.16 nm² by 27.5 Å, with a dipole correction. Its k-mesh is 2×2 shifted for structures and 3×3 shifted for energies, which are extrapolated from a Gaussian smearing of 0.2 eV. Each energy had a search for lower electronic states. rev-vdW-DF2's also tested for a magnet, and the other methods have spin only where it found one. Free molecules and solids were relaxed in rev-vdW-DF2 too, in cells and meshes of their own, and each method has one cutoff for them and the slab. Atoms count as bonded within 1.22 times the sum of their covalent radii plus 0.1 Å, and hollows of different stacking aren't told apart. Wavenumbers are with the slab held still, so by the reduced mass the stretch of a bond to one of its atoms is too low, by up to about half where that atom is much the lighter.", "search": "The learned potential PET-MAD relaxed 112 starts, which were made by docking it at random sites. It then tried 96 changes to the lowest. Another learned potential relaxed 144 more starts. DFT relaxed 5 of the proposed structures.", "known_errors": ["Against 9 binding energies of H, O and small molecules on Ru, Rh and Ir, derived from measurements, the mean absolute error was 0.33 eV (29% of the mean size) in rev-vdW-DF2, 0.49 (43%) in r²SCAN+rVV10, 0.33 (29%) in optB88-vdW and 0.29 (25%) in RPBE. In rev-vdW-DF2, all of them were too strong. RPBE's error is mostly that of NH₃ and two alkanes, which it binds too weakly or not at all. In rev-vdW-DF2, 7 differences between them of over 0.2 eV (0.61 on average) were 25% off, and 100% had the right sign. So rev-vdW-DF2 missed our pass mark (0.2 eV and 25%, with differences under 50% off and 85% right in sign). Trends between faces are barely tested. No measured case had a halogen, a precursor or a large ligand, or was on Mo or a compound.", "In all 26 whole reactions that were checked against tabulated enthalpies (of metal halides, carbonyls and RuO₄), all four methods put the way from the gaseous precursor to the film too far uphill, by a mean 1.6 to 1.9 eV a molecule (47% to 57% of the mean size). Their spread doesn't show this error, and how it's shared among the steps is unknown.", "A random 75 early fragments were searched again, about three times as hard and from another seed. In rev-vdW-DF2 that found a state over 0.1 eV lower (3% of a mean formation energy) in 6 of them, by at most 0.8 eV. The larger ones among them had had about 50 to 65 starts on PET-MAD, where later ones have 112."], "first_starts_that_became_something_else_on_PET-MAD": {"Al(Me-amd)* + C2H5*": 2, "Al(CH3CN(CH3)NCH3)(C2H5)*": 1}, "formation_energy_eV": {"reaction": "Al(solid) + 6 CH4(g) + 2 NH3(g) → Al(Me-amd)(C2H5)* + 8 H2(g)", "rev-vdW-DF2": 3.48, "r²SCAN+rVV10": 4.16, "optB88-vdW": 3.15, "RPBE": 5.89, "range": "2.74 eV, 66% of their mean size (1.01 eV without RPBE)", "signs": "agree"}, "in_rev-vdW-DF2": {"bonded": "Al to 2 Al and 1 Sc; N to 1 Sc", "bonds_to_the_slab_Å": {"Al1–Al(s)": [2.75, 2.85], "Al1–Sc(s)": [3.03], "N13–Sc(s)": [2.44]}, "own_bonds_Å": {"Al1–C2": 1.99, "C2–C5": 1.53, "Al1–N13": 2.0, "C9–N13": 1.47, "Al1–C14": 2.43, "N13–C14": 1.38, "C14–C15": 1.5, "Al1–N19": 1.99, "C14–N19": 1.31, "N19–C20": 1.45}, "bader_charge_e": -0.09, "bader_charges_e": {"Al1": 1.6, "C2": -0.63, "C5": 0.03, "C9": 0.32, "N13": -1.36, "C14": 0.95, "C15": 0.0, "N19": -1.34, "C20": 0.34}, "work_function_eV": {"clean": 4.43, "with_it": 3.48}, "d_band_centre_of_the_bonded_atoms_when_clean_eV": 1.95, "largest_move_of_a_slab_atom_Å": 0.24, "wavenumbers_cm-1": "40 52 57 72 79 91 95 100 105 122 149 167 206 218 230 248 263 281 309 329 404 530 563 571 580 607 783 899 926 937 998 999 1032 1081 1097 1113 1136 1157 1180 1216 1310 1344 1346 1388 1390 1402 1410 1422 1431 1433 1435 1438 1439 1441 1558 2862 2884 2885 2889 2924 2934 2935 2940 2955 2972 2994 2997 3023 3036", "poses_and_their_eV_above_it_on_the_structures_mesh": [["Al to 2 Al and 1 Sc; N to 1 Sc", 0.0], ["Al to 2 Al and 1 Sc; N to 1 Al; C to 1 Al and 1 Sc; N to 1 Sc", 0.01], ["Al to 2 Al and 1 Sc; N to 1 Sc", 0.02], ["Al to 2 Al and 1 Sc", 0.05]], "structure_Å": "Al1 0.00 0.00 2.25; C2 0.85 -1.16 3.63; H3 1.01 -0.48 4.49; H4 0.05 -1.85 3.96; C5 2.13 -1.94 3.34; H6 1.96 -2.68 2.53; H7 2.95 -1.28 3.02; H8 2.48 -2.51 4.22; C9 1.22 2.81 3.10; H10 2.19 2.54 2.66; H11 1.27 2.64 4.19; H12 1.07 3.89 2.91; N13 0.18 1.98 2.48; C14 -1.07 2.01 3.09; C15 -1.68 3.25 3.66; H16 -1.21 4.15 3.25; H17 -2.76 3.28 3.42; H18 -1.58 3.25 4.76; N19 -1.60 0.81 3.12; C20 -2.95 0.54 3.55; H21 -3.14 -0.53 3.48; H22 -3.12 0.86 4.59; H23 -3.69 1.06 2.90; Sc(s) 0.08 2.07 0.04; Al(s) -1.39 -0.46 -0.08; Al(s) 1.57 -0.43 -0.10"}, "run_times": ["a search for a fragment's poses with the learned potential PET-MAD (87 atoms): 865 s on 16 vCPUs (AMD EPYC).", "relaxations with a learned potential, and not DFT (87 atoms): 19 s on one shared H100.", "rev-vdW-DF2 relaxation of a slab, 6 runs (64 to 87 atoms): 17 to 391 s each on 16 vCPUs (AMD EPYC, Intel Xeon).", "rev-vdW-DF2 single point on a slab, with a search for lower electronic states, 4 runs (64 to 87 atoms): 16 to 225 s each on 16 vCPUs (AMD EPYC).", "r²SCAN+rVV10 single point on a slab, with a search for lower electronic states, 2 runs (64 to 87 atoms): 87 to 148 s each on 16 vCPUs (AMD EPYC).", "optB88-vdW single point on a slab, with a search for lower electronic states, 2 runs (64 to 87 atoms): 23 to 44 s each on 16 vCPUs (AMD EPYC).", "RPBE single point on a slab, with a search for lower electronic states, 2 runs (64 to 87 atoms): 19 to 35 s each on 16 vCPUs (AMD EPYC).", "rev-vdW-DF2 force constants of an adsorbate by finite differences in the DFT code, 4 runs (87 atoms): 461 to 634 s each on 16 vCPUs (AMD EPYC)."]}